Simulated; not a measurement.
{"formula": "Cu5Zn2", "space_group": "C2/c", "property": "Bader charges", "method": {"name": "r²SCAN, with Bader's analysis of the density", "program": "our DFT code", "known_error": "In our tests on over 100 crystals, our DFT code's and VASP's mean charges of an element differed by 0.01 e in the median, and by about 0.3 e at most, in perchlorates, where our DFT code's match a calculation with all the electrons."}, "notes": ["Sites are numbered by element in the order of the structure's list, and are given only where an element's atoms differ by 0.05 e or more.", "A Bader charge is not an oxidation state: in a salt it's usually smaller, and in an alloy it also counts how the atoms share the space.", "Our own script averages the atoms' charges, and gives any maximum of the density on a bond between two like atoms of a non-metal or metalloid to those atoms.", "Electrons between the atoms, as in an electride, count as an atom's unless the density has a maximum there."], "structure": {"cell": {"a": 11.442, "b": 4.412, "c": 6.656, "beta": 93.46}, "sites": [["Cu", "4e", 0, 0.1693, 0.25], ["Cu", "8f", 0.1439, 0.1693, 0.9649], ["Cu", "8f", 0.2145, 0.3292, 0.3191], ["Zn", "8f", 0.0751, 0.3263, 0.6057]], "relaxed_in": "r²SCAN", "starting_structure": "a calculated one from the Alexandria database"}, "values": {"mean_charges_e": {"Cu": -0.08, "Zn": 0.19}, "charges_of_unlike_sites_e": {"Cu1": -0.12, "Cu2": -0.08, "Cu3": -0.06}, "mean_basin_volumes_Å3": {"Cu": 12.0, "Zn": 11.9}}, "ground_state": {"method": "r²SCAN", "program": "our DFT code", "energy_above_hull_meV_per_atom": 8, "magnetic_order": "none"}, "run_times": {"this_property": ["Our DFT code, r²SCAN single point with Bader charges (14 atoms, 576 k-points): 23 s on 16 vCPUs (AMD EPYC)."]}}